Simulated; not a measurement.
{"material": "amorphous SiO₂/largely crystalline HfO₂ with an oxide layer of 50% Sr and 50% Zr", "family": "dipole layers between amorphous silica and largely crystalline hafnia", "design": {"dopant": "Zr", "codopant": "Sr", "share": 50}, "added_cations_1e14_per_cm2": {"Sr": 3.63, "Zr": 3.63}, "method": "Learned potentials made this structure. NEP89 quenched the two films, and PET-MAD relaxed them, and then, with every mass set to 25 u, melted the middle of the stack at 5000 K, held it at 3200 K for 4.5 ps, cooled it to 1400 K in 9 ps and then to 100 K, and relaxed it. r²SCAN at 500 eV (PAW, Γ point, dipole correction) then relaxed it for up to 12 steps, towards 0.12 eV/Å. Atoms tagged 0 stayed where the potentials put them, and those tagged 2 moved as one body. The undoped stacks' and crystalline oxides' values were calculated beforehand in the DFT code, with the same PAW files. A threshold shift is the vacuum step of a blank, which is the same stack with a layer of HfO₂, less this stack's.", "check_against_measurements": "This method missed its check: for six elements, differences between mean shifts were 0.32 V off, where 0.25 was allowed and predicting no change gives 0.44. That supports a large change's direction, and not its size. The other quantities are unchecked. Measured with Sr alone, in other stacks: the most negative of five caps of unknown dose (Kirsch et al., Applied Physics Letters, 2008), whose shifts were 0.25 to 0.6 V in size (Sivasubramani et al., VLSI Symposium 2007). No measured shift was compared for Zr.", "limits": "There is no silicon channel, gate metal or fixed charge, and the layer was put at the interface by hand. The potentials have no explicit long-range electrostatics. PET-MAD's energies favour large dipoles more than r²SCAN's do, so it probably exaggerates differences between layers. The slab's free faces can set its gap. The melt's height is fixed by an assumed volume for each oxide, which the added thickness mostly repeats.", "note": "This is one small glass. Its step scatters from glass to glass by 0.6 to 1.2 V, depending on the layer, so only the mean of many is a prediction. A state's shares are as the DFT code divides it among the atoms, and another division would give other shares.", "zero_of_the_shifts": "The blank only adds HfO₂ to HfO₂, which should shift nothing, yet its vacuum step lies 0.26 ± 0.05 V from that of the stack with no layer, for an unknown cause. So the zero of these shifts is unsure by about that much, and those from the blank were mostly more negative than the measured ones.", "threshold_shift_of_all_cells_V": {"mean": -0.602, "standard_error": 0.078, "cells": 128, "mean_from_the_stack_with_no_layer": -0.338}, "r2SCAN": {"vacuum_step_hafnia_less_silica_eV": -1.172, "slab_gap_eV": 3.818, "highest_filled_state_shares": {"O": 0.95, "Si": 0.0, "Hf": 0.04, "Zr": 0.0, "Sr": 0.0}, "lowest_empty_state_shares": {"O": 0.4, "Si": 0.0, "Hf": 0.52, "Zr": 0.07, "Sr": 0.01}, "threshold_shift_V": -0.117, "largest_force_left_eV_per_angstrom": 0.097, "dopants": {"Sr": {"effective_coordination_number": 5.99, "oxygen_bond_angstrom": 2.547, "share_of_its_oxygens_on_Si": 0.52, "share_of_its_oxygens_on_Hf": 0.38}, "Zr": {"effective_coordination_number": 5.26, "oxygen_bond_angstrom": 2.08, "share_of_its_oxygens_on_Si": 0.4, "share_of_its_oxygens_on_Hf": 0.55}}, "Si_O_Si_bridges": 42, "oxygens_on_one_Si": 12, "O_O_bonds": 0}, "structure_from_the_learned_potentials": {"cell_angstrom": [10.5, 10.5, 29.0], "elements": "O O O Si O Si Si Si Si O O O Si O O Si O O Si O Si O O Si O Si O Si O Si O O O O O Si O O Si O Si O O O O O O Si O O O O O O O Si O Si Si Si Si O Si O O O O O Si O O O O Hf O Hf Hf O O O O O O O O O Hf Hf O O O Hf O Hf O O O O Hf O Hf O O O Hf O Hf Hf O O O O Hf Hf Hf O Hf Hf O Hf O O O Hf Hf Hf O O O Hf O Hf O O O O O O O O Hf O O O O O Zr O Sr O O Sr Zr O Sr O O O Zr O O O Zr Sr", "tags": "10100111100101111100001100001000111111010101001000010001111010110101010022122122122221112121112222212211211121221221111211112212122111212111122211111111111111111111", "positions_angstrom": [[2.648, 7.273, 10.789], [8.64, 5.703, 7.599], [2.205, 9.885, 9.379], [5.654, 4.928, 6.789], [6.681, 10.021, 8.898], [5.907, 0.913, 9.172], [9.192, 4.562, 14.17], [3.563, 5.838, 10.947], [1.441, 4.698, 9.272], [6.353, 4.644, 8.235], [8.553, 8.902, 7.48], [9.401, 4.629, 12.534], [1.719, 0.686, 8.58], [7.237, 3.322, 12.214], [4.185, 5.619, 12.361], [9.361, 0.324, 11.297], [4.429, 0.852, 9.826], [0.08, 10.232, 12.186], [2.967, 1.622, 6.011], [2.766, 3.223, 5.7], [8.082, 9.222, 8.978], [2.188, 3.916, 8.068], [7.8, 7.905, 9.914], [0.548, 2.56, 10.782], [8.873, 7.211, 5.452], [7.969, 4.474, 8.446], [9.904, 9.843, 5.44], [2.728, 4.519, 6.653], [1.741, 6.623, 13.576], [0.227, 0.651, 5.981], [0.451, 7.987, 6.821], [4.494, 1.259, 5.517], [9.611, 1.873, 10.913], [9.15, 10.065, 9.884], [8.28, 4.386, 10.0], [3.536, 7.577, 9.384], [1.478, 1.716, 9.777], [5.497, 7.568, 15.15], [8.563, 2.838, 6.058], [1.29, 2.541, 12.216], [8.208, 5.837, 6.028], [6.7, 1.706, 10.345], [2.876, 1.287, 7.605], [0.164, 4.752, 14.999], [8.455, 3.114, 7.672], [5.592, 3.574, 5.924], [8.867, 3.094, 14.771], [9.53, 8.482, 6.267], [0.432, 0.506, 7.596], [6.58, 5.996, 5.981], [1.726, 0.815, 5.318], [5.521, 1.876, 15.611], [4.114, 5.325, 6.915], [0.811, 6.047, 8.607], [7.326, 1.817, 5.642], [7.588, 7.597, 11.531], [3.148, 10.247, 11.863], [3.537, 10.123, 10.325], [4.855, 1.116, 14.353], [1.43, 6.865, 7.355], [6.923, 1.758, 11.951], [1.761, 5.754, 6.204], [8.048, 4.592, 11.58], [0.243, 3.924, 9.981], [8.563, 4.352, 5.372], [4.438, 6.226, 9.604], [5.712, 1.647, 7.756], [4.418, 8.841, 9.824], [5.797, 2.002, 6.185], [6.406, 8.401, 12.252], [2.737, 7.598, 7.986], [9.898, 2.016, 5.677], [8.139, 3.03, 21.868], [9.613, 10.029, 23.253], [1.625, 4.687, 19.934], [9.614, 3.029, 23.253], [1.775, 8.279, 22.15], [6.82, 8.172, 19.986], [0.408, 4.777, 23.62], [2.888, 6.529, 21.865], [7.246, 4.898, 17.129], [5.609, 6.531, 21.671], [8.467, 1.28, 23.681], [3.216, 4.779, 23.679], [8.137, 6.532, 21.869], [1.804, 1.395, 20.103], [2.664, 4.585, 17.917], [0.299, 2.827, 19.508], [0.408, 8.28, 23.623], [9.59, 4.707, 19.502], [5.608, 10.029, 21.672], [3.072, 10.349, 19.326], [1.15, 6.192, 17.711], [0.322, 6.514, 19.549], [0.362, 3.028, 21.665], [5.656, 1.279, 23.628], [2.89, 3.029, 21.864], [8.468, 8.281, 23.682], [4.362, 3.028, 23.255], [2.796, 5.028, 15.949], [7.026, 1.28, 22.157], [3.215, 1.28, 23.678], [4.018, 8.51, 19.05], [1.741, 9.404, 13.937], [7.027, 4.78, 22.155], [1.312, 10.182, 18.367], [5.19, 7.016, 19.585], [7.724, 8.731, 18.167], [0.359, 10.028, 21.666], [8.092, 7.916, 16.393], [0.36, 6.53, 21.666], [8.469, 4.782, 23.68], [6.944, 6.428, 15.938], [7.024, 8.28, 22.158], [1.778, 4.777, 22.15], [9.093, 10.093, 17.942], [5.025, 3.37, 19.682], [1.466, 6.53, 15.654], [6.647, 4.715, 20.013], [4.359, 10.029, 23.256], [1.411, 8.245, 20.096], [4.834, 10.023, 14.732], [5.844, 7.229, 17.685], [7.963, 3.935, 18.581], [1.776, 1.28, 22.149], [9.613, 6.53, 23.252], [6.241, 9.982, 17.395], [5.657, 4.778, 23.625], [9.638, 1.302, 19.956], [4.36, 6.528, 23.255], [5.612, 3.028, 21.671], [5.28, 1.318, 17.509], [9.419, 7.935, 19.261], [6.581, 2.435, 18.729], [3.215, 8.279, 23.677], [3.676, 0.057, 17.336], [0.408, 1.28, 23.62], [4.496, 1.262, 19.566], [4.152, 5.248, 19.281], [1.316, 3.129, 17.672], [10.31, 9.93, 19.573], [2.887, 10.029, 21.865], [8.136, 10.03, 21.868], [5.656, 8.279, 23.63], [0.766, 1.382, 15.001], [7.291, 5.998, 11.691], [1.795, 0.736, 13.205], [10.414, 7.813, 15.012], [4.069, 8.092, 13.15], [4.113, 3.127, 17.861], [8.998, 7.958, 12.344], [0.746, 9.772, 16.213], [4.562, 8.705, 16.667], [3.408, 1.749, 13.971], [2.69, 4.181, 13.548], [5.786, 1.287, 13.0], [8.104, 5.684, 14.52], [2.496, 4.698, 10.531], [0.404, 8.08, 13.15], [2.749, 7.998, 16.154], [9.349, 2.713, 17.702], [8.034, 0.547, 12.261], [10.436, 2.858, 16.032], [7.293, 9.412, 14.175]]}, "structure_after_r2SCAN": {"cell_angstrom": [10.5, 10.5, 29.0], "elements": "O O O Si O Si Si Si Si O O O Si O O Si O O Si O Si O O Si O Si O Si O Si O O O O O Si O O Si O Si O O O O O O Si O O O O O O O Si O Si Si Si Si O Si O O O O O Si O O O O Hf O Hf Hf O O O O O O O O O Hf Hf O O O Hf O Hf O O O O Hf O Hf O O O Hf O Hf Hf O O O O Hf Hf Hf O Hf Hf O Hf O O O Hf Hf Hf O O O Hf O Hf O O O O O O O O Hf O O O O O Zr O Sr O O Sr Zr O Sr O O O Zr O O O Zr Sr", "tags": "10100111100101111100001100001000111111010101001000010001111010110101010022122122122221112121112222212211211121221221111211112212122111212111122211111111111111111111", "positions_angstrom": [[2.664, 7.242, 10.762], [8.64, 5.703, 7.599], [2.204, 9.88, 9.364], [5.654, 4.928, 6.789], [6.681, 10.021, 8.898], [5.908, 0.913, 9.162], [9.123, 4.525, 14.094], [3.585, 5.81, 10.913], [1.439, 4.694, 9.268], [6.353, 4.644, 8.235], [8.553, 8.902, 7.48], [9.363, 4.619, 12.467], [1.719, 0.686, 8.58], [7.169, 3.334, 12.191], [4.215, 5.595, 12.324], [9.318, 0.337, 11.275], [4.432, 0.844, 9.816], [0.024, 10.212, 12.146], [2.967, 1.622, 6.011], [2.766, 3.223, 5.7], [8.082, 9.222, 8.978], [2.188, 3.916, 8.068], [7.78, 7.885, 9.865], [0.516, 2.56, 10.764], [8.873, 7.211, 5.452], [7.969, 4.474, 8.446], [9.904, 9.843, 5.44], [2.728, 4.519, 6.653], [1.661, 6.553, 13.46], [0.227, 0.651, 5.981], [0.451, 7.987, 6.821], [4.494, 1.259, 5.517], [9.576, 1.878, 10.878], [9.142, 10.064, 9.87], [8.28, 4.362, 9.988], [3.552, 7.562, 9.37], [1.461, 1.712, 9.774], [5.34, 7.509, 15.021], [8.563, 2.838, 6.058], [1.24, 2.525, 12.202], [8.208, 5.837, 6.028], [6.698, 1.734, 10.307], [2.876, 1.287, 7.605], [0.066, 4.71, 14.945], [8.455, 3.114, 7.672], [5.592, 3.574, 5.924], [8.795, 3.041, 14.646], [9.53, 8.482, 6.267], [0.432, 0.506, 7.596], [6.58, 5.996, 5.981], [1.726, 0.815, 5.318], [5.476, 1.853, 15.503], [4.114, 5.325, 6.915], [0.811, 6.047, 8.607], [7.326, 1.817, 5.642], [7.527, 7.582, 11.471], [3.125, 10.237, 11.831], [3.539, 10.115, 10.304], [4.789, 1.09, 14.261], [1.43, 6.865, 7.355], [6.879, 1.769, 11.914], [1.761, 5.754, 6.204], [7.994, 4.59, 11.549], [0.237, 3.932, 9.974], [8.563, 4.352, 5.372], [4.458, 6.212, 9.574], [5.712, 1.647, 7.756], [4.419, 8.832, 9.812], [5.797, 2.002, 6.185], [6.338, 8.389, 12.175], [2.737, 7.598, 7.986], [9.898, 2.016, 5.677], [7.992, 2.978, 21.704], [9.466, 9.977, 23.089], [1.501, 4.63, 19.779], [9.468, 2.978, 23.089], [1.628, 8.227, 21.986], [6.686, 8.125, 19.827], [0.262, 4.726, 23.456], [2.742, 6.477, 21.701], [7.165, 4.878, 17.004], [5.463, 6.479, 21.507], [8.321, 1.229, 23.517], [3.069, 4.728, 23.515], [7.99, 6.481, 21.705], [1.695, 1.367, 19.945], [2.549, 4.522, 17.784], [0.175, 2.761, 19.354], [0.261, 8.228, 23.459], [9.467, 4.656, 19.36], [5.462, 9.978, 21.508], [2.947, 10.305, 19.173], [1.023, 6.119, 17.563], [0.186, 6.443, 19.39], [0.215, 2.977, 21.501], [5.51, 1.227, 23.464], [2.744, 2.978, 21.7], [8.321, 8.23, 23.518], [4.216, 2.976, 23.091], [2.726, 4.986, 15.829], [6.879, 1.229, 21.993], [3.068, 1.228, 23.514], [3.897, 8.452, 18.896], [1.688, 9.334, 13.837], [6.88, 4.728, 21.991], [1.17, 10.159, 18.24], [5.07, 6.955, 19.427], [7.596, 8.646, 17.999], [0.212, 9.976, 21.502], [7.932, 7.878, 16.187], [0.213, 6.478, 21.502], [8.322, 4.73, 23.516], [6.793, 6.368, 15.775], [6.877, 8.229, 21.994], [1.631, 4.726, 21.986], [8.964, 10.01, 17.771], [4.903, 3.316, 19.523], [1.371, 6.464, 15.539], [6.514, 4.674, 19.853], [4.212, 9.977, 23.092], [1.26, 8.192, 19.929], [4.757, 10.0, 14.64], [5.734, 7.164, 17.534], [7.843, 3.884, 18.442], [1.63, 1.228, 21.985], [9.466, 6.478, 23.088], [6.122, 9.923, 17.262], [5.51, 4.727, 23.461], [9.518, 1.231, 19.797], [4.213, 6.476, 23.091], [5.465, 2.977, 21.507], [5.174, 1.256, 17.38], [9.28, 7.84, 19.067], [6.46, 2.388, 18.576], [3.068, 8.228, 23.513], [3.557, 0.014, 17.204], [0.261, 1.228, 23.456], [4.38, 1.209, 19.424], [4.034, 5.196, 19.118], [1.207, 3.067, 17.526], [10.164, 9.851, 19.415], [2.74, 9.978, 21.701], [7.99, 9.979, 21.704], [5.509, 8.228, 23.466], [0.655, 1.282, 14.903], [7.223, 5.986, 11.626], [1.729, 0.691, 13.159], [10.33, 7.744, 14.887], [3.988, 8.074, 13.056], [3.985, 3.059, 17.715], [8.922, 7.953, 12.281], [0.651, 9.682, 16.097], [4.444, 8.656, 16.551], [3.334, 1.719, 13.924], [2.695, 4.146, 13.46], [5.707, 1.272, 12.906], [8.001, 5.62, 14.408], [2.508, 4.676, 10.513], [0.346, 8.026, 13.04], [2.631, 7.95, 16.059], [9.228, 2.658, 17.573], [7.99, 0.561, 12.232], [10.334, 2.778, 15.923], [7.221, 9.376, 14.106]]}, "run_times": ["melt and quench of 2 cells with the learned potential PET-MAD, 64 runs (164 atoms): 3,184 to 4,962 s each on 4 vCPUs (AMD EPYC, Intel Xeon).", "r²SCAN relaxation, 128 runs (164 atoms): 120 to 1,260 s each on 16 vCPUs (AMD EPYC, Intel Xeon).", "HSE06 single point, 4 runs (164 atoms): 461 to 1,024 s each on 16 vCPUs (AMD EPYC, Intel Xeon)."]}